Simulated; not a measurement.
{"formula": "La2AuZn4Al3", "space_group": "P-4m2", "property": "Mössbauer parameters", "of": {"nucleus": "197Au"}, "method": {"name": "r²SCAN", "program": "dft", "known_error": "Those of linear gold(I) were 11 to 38% too small, and those of square-planar gold(III) up to 1.9 mm/s off, most of all where the measured one is near zero."}, "notes": ["Spin–orbit coupling is left out, which can move the gradients at and beside Au. In our tests it moved some heavy elements' by next to nothing, and Bi's in Bi₂Se₃ by over half.", "The line was fitted to shifts from −1.47 to +2.45 mm/s, so one outside that range may be further off."], "structure": {"cell": {"a": 4.342, "c": 10.658}, "sites": [["La", "2g", 0, 0.5, 0.2536], ["Au", "1a", 0, 0, 0], ["Zn", "1c", 0.5, 0.5, 0.5], ["Zn", "1d", 0, 0, 0.5], ["Zn", "2g", 0, 0.5, 0.8643], ["Al", "1b", 0.5, 0.5, 0], ["Al", "2g", 0, 0.5, 0.6292]], "relaxed_in": "r²SCAN", "starting_structure": "a calculated one from the Alexandria database"}, "values": {"sites": {"Au": {"isomer_shift_mm_per_s": null, "quadrupole_splitting_mm_per_s": -0.46, "Vzz_1e21_V_per_m2": -4.37, "asymmetry": 0, "Vzz_axis": "along c"}}}, "ground_state": {"method": "r²SCAN", "program": "dft", "energy_above_hull_meV_per_atom": 63, "magnetic_order": "none"}, "notes_on_the_results": {"notes": ["The parameters are for atoms at rest. Velocities are for the γ ray of 77.3 keV. The splitting has the sign of eQVzz, for the ground level's tabulated quadrupole moment Q of +547 mb (Stone, IAEA, INDC(NDS)-0833, 2021).", "At Au the isomer shift comes out as +3.42 mm/s.", "By Löwdin's projections in the DFT code, Au's d orbitals hold 9.66 electrons, and dxy + dx²−y² − (dxz + dyz)/2 − dz² is 0.00, with z along the axis of Vzz. These counts move charge from anions to cations, so they compare only between sites with like neighbours, and to about 0.03 electron. A positive imbalance makes Vzz more positive, but uneven p orbitals, which aren't counted, often outweigh it.", "The isomer shift is against a source in Pt, from the density at the nucleus by a straight line that is fitted to the measured shifts of 12 sites. It misses those by nearly a fifth of their range, so the shift isn't given as a value."]}, "run_times": {"this_property": ["r²SCAN single point with electric field gradients (10 atoms, 1,960 k-points): 99 s on 4 vCPUs (Intel Xeon).", "r²SCAN single point with electric field gradients on a coarser k-mesh as a check (10 atoms, 968 k-points): 80 s on 4 vCPUs (Intel Xeon).", "r²SCAN single point (10 atoms, 432 k-points): 34 s on 4 vCPUs (AMD EPYC).", "Together these used 14 vCPU-minutes."]}}